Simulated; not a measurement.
{"material": "amorphous Ta₅₃Nb₄₇ oxide", "family": "optical oxide films and glasses", "design": {"base": "Ta", "second": "Nb", "second_percent": 47, "third": null, "third_percent": 0, "fourth": null, "fourth_percent": 0}, "nominal_atomic_percent": {"Nb": 13.43, "O": 71.43, "Ta": 15.14}, "method": "One cell of this glass, which learned potentials quenched from the melt and DFT then relaxed. One cell's values scatter about the glass's. Springs kept the hot anions from pairing. So fast a quench leaves more disorder than a real glass has, and the composition may really crystallise or unmix. VASP then calculated the cells in r²SCAN+rVV10 at one k-point, without spin. A cell counts as relaxed if no force is over 0.15 eV/Å. A learned potential proposes how the ions follow a strain or a field, and directions in which it slides are pinned. That can leave one cell's modulus a fifth too high. The moduli are Voigt's averages, an upper bound. Neighbours are counted within 1.32 times the cation's usual distance to its three nearest anions, and their means are over the cations. The mean bond length averages each kind of bond's median. The formation energy is from the elements' crystals and molecules, whose runs had their own cutoff and k-meshes, with no correction. The electrons' responses are plain r²SCAN's. The spectrum is of independent electrons on a finer mesh, with the empty bands raised by HSE06's shift. Tauc's line is fitted where α is 30,000 to 200,000 per cm, and no gap is given where it ends well below the cells' lowest transitions. The index is at 633 nm, from ε∞ in a finite field, with that spectrum's dispersion.", "check_against_measurements": {"summary": "Against measurements on dense films and bulk glasses of oxides and oxynitrides, this method's mean error, and its root-mean-square error in a change, were: density 1% low and 5% (45 cases); Young's modulus 18% low and 21% (29 cases); index 1% high and 3% (34 cases); dielectric constant κ 3% low and 37% (76 cases); Tauc gap 13% low and 23% (31 cases, and 1 with no value). Over amorphous materials of all sorts, they were 1% high and 2% for 50 bond lengths, and 1% high and 13% for 53 coordination numbers. No formation energy or thermal conductivity was compared.", "properties": {"density": {"bar": "met", "least_change_taken_as_resolved": "12%"}, "Young's modulus": {"bar": "missed, with an error in a change of 21% (23% among films), against a bar of 11% and 64% for predicting no change", "least_change_taken_as_resolved": "26%"}, "refractive index": {"bar": "missed, with an error in a change of 4.1% among films, against a bar of 3.5% and 19% for predicting no change", "least_change_taken_as_resolved": "7%"}, "dielectric constant κ": {"bar": "missed, with an error in a change of 37% (45% among films), against a bar of 15% and 90% for predicting no change", "least_change_taken_as_resolved": "57%"}, "Tauc gap": {"bar": "missed, with an error in a change of 23%, against a bar of 9% and 39% for predicting no change", "least_change_taken_as_resolved": "26%"}, "mean bond length": {"bar": "missed, with an error in a change of 2.7% among films, against a bar of 2% and 22% for predicting no change", "least_change_taken_as_resolved": "4%"}, "mean coordination number": {"bar": "missed, with an error in a change of 13% (15% among films), against a bar of 10% and 69% for predicting no change", "least_change_taken_as_resolved": "17%"}}}, "atoms_in_the_cell": {"Nb": 14, "O": 70, "Ta": 14}, "density_g_per_cm3": 5.513, "youngs_modulus_gpa": 67.216, "mean_coordination": 5.464, "mean_bond_length_angstrom": 1.943, "formation_energy_ev_per_atom": -2.917, "bulk_modulus_gpa": 46.928, "shear_modulus_gpa": 26.646, "failures": [], "structure_from_the_learned_potential": {"cubic_cell_side_angstrom": 11.432, "positions_angstrom": {"Nb": [[1.103, 2.639, 1.547], [10.471, 3.579, 8.384], [11.146, 5.423, 4.998], [4.562, 11.149, 5.56], [9.872, 4.811, 2.345], [3.02, 0.029, 8.941], [6.513, 0.025, 8.86], [2.687, 7.81, 5.075], [3.102, 4.672, 0.065], [7.976, 0.853, 5.608], [4.355, 4.821, 5.596], [6.534, 6.557, 9.312], [4.338, 1.425, 0.226], [2.398, 7.795, 10.234]], "O": [[3.043, 6.527, 0.179], [3.03, 8.529, 3.338], [1.363, 4.384, 0.77], [6.104, 1.964, 8.491], [7.463, 10.479, 4.802], [5.841, 3.034, 2.976], [10.264, 1.533, 8.362], [7.529, 9.793, 0.229], [10.734, 4.965, 9.566], [2.608, 5.089, 9.687], [3.923, 6.602, 6.006], [10.848, 6.932, 6.182], [4.715, 10.988, 7.615], [6.025, 4.782, 8.976], [3.222, 9.539, 8.998], [3.113, 4.283, 7.047], [1.547, 7.59, 8.468], [3.074, 2.633, 1.224], [0.846, 3.858, 4.804], [4.244, 9.116, 6.129], [0.605, 7.015, 10.869], [3.523, 3.311, 4.709], [1.293, 11.378, 8.281], [5.585, 8.912, 1.899], [10.363, 7.745, 8.902], [10.86, 3.254, 2.311], [10.65, 4.323, 6.778], [4.817, 0.428, 10.087], [7.94, 4.025, 2.18], [8.021, 8.735, 2.709], [6.023, 1.925, 0.684], [5.006, 5.506, 3.848], [4.172, 11.429, 1.451], [7.107, 6.383, 2.015], [8.299, 6.336, 9.514], [9.873, 5.354, 0.599], [0.936, 3.033, 8.744], [0.455, 1.431, 0.398], [5.934, 4.33, 6.37], [8.155, 1.663, 3.866], [3.745, 3.038, 10.34], [4.167, 7.38, 9.178], [9.485, 4.838, 4.383], [6.247, 7.527, 7.7], [7.918, 2.532, 6.447], [4.881, 4.784, 0.956], [8.738, 1.736, 0.905], [1.712, 10.357, 1.705], [9.135, 7.713, 0.221], [1.474, 8.778, 6.05], [6.248, 7.29, 11.035], [7.502, 11.351, 7.35], [1.479, 1.687, 3.187], [7.998, 0.379, 10.014], [7.339, 0.047, 2.054], [3.309, 1.702, 8.085], [6.122, 9.629, 9.139], [10.795, 9.929, 7.341], [1.586, 6.404, 4.751], [9.775, 0.421, 5.806], [5.849, 0.985, 5.51], [2.418, 0.371, 10.74], [8.559, 3.618, 8.752], [0.777, 1.538, 6.184], [4.931, 10.395, 3.806], [11.125, 5.998, 3.072], [1.135, 9.405, 10.519], [10.331, 10.748, 0.302], [3.012, 0.604, 5.266], [3.411, 8.932, 0.217]], "Ta": [[11.121, 0.393, 7.21], [2.719, 3.448, 8.655], [4.79, 8.797, 8.0], [10.271, 6.612, 10.476], [6.934, 3.433, 7.849], [7.376, 2.155, 2.247], [7.442, 7.976, 0.933], [3.75, 9.583, 1.875], [6.005, 4.884, 2.411], [1.927, 2.306, 4.868], [6.79, 10.041, 3.148], [0.881, 10.843, 0.184], [0.062, 8.174, 7.46], [8.571, 11.365, 0.293]]}}, "structure_relaxed_by_dft": {"cubic_cell_side_angstrom": 11.427, "positions_angstrom": {"Nb": [[1.09, 2.639, 1.563], [10.469, 3.573, 8.395], [11.124, 5.423, 4.999], [4.562, 11.161, 5.547], [9.849, 4.828, 2.348], [3.04, 0.02, 8.934], [6.504, 0.014, 8.862], [2.691, 7.814, 5.08], [3.106, 4.677, 0.076], [7.99, 0.847, 5.608], [4.355, 4.839, 5.598], [6.503, 6.546, 9.316], [4.329, 1.438, 0.222], [2.39, 7.783, 10.212]], "O": [[3.053, 6.522, 0.185], [3.025, 8.51, 3.331], [1.374, 4.392, 0.801], [6.093, 1.952, 8.476], [7.42, 10.489, 4.798], [5.838, 3.037, 2.981], [10.261, 1.521, 8.394], [7.532, 9.783, 0.23], [10.718, 4.955, 9.588], [2.603, 5.089, 9.692], [3.927, 6.614, 6.038], [10.829, 6.947, 6.171], [4.709, 10.969, 7.604], [6.0, 4.766, 8.998], [3.234, 9.512, 8.976], [3.118, 4.276, 7.041], [1.552, 7.578, 8.452], [3.07, 2.614, 1.231], [0.823, 3.857, 4.791], [4.247, 9.116, 6.095], [0.617, 7.023, 10.849], [3.511, 3.344, 4.69], [1.294, 11.359, 8.295], [5.585, 8.893, 1.899], [10.367, 7.738, 8.892], [10.841, 3.266, 2.301], [10.664, 4.327, 6.792], [4.821, 0.412, 10.071], [7.936, 4.011, 2.16], [8.016, 8.746, 2.711], [6.023, 1.935, 0.673], [5.018, 5.519, 3.854], [4.188, 11.416, 1.418], [7.163, 6.369, 2.037], [8.276, 6.337, 9.512], [9.878, 5.364, 0.609], [0.946, 3.034, 8.768], [0.458, 1.44, 0.386], [5.935, 4.336, 6.367], [8.13, 1.65, 3.864], [3.761, 3.033, 10.337], [4.188, 7.352, 9.176], [9.454, 4.852, 4.388], [6.246, 7.498, 7.684], [7.913, 2.521, 6.447], [4.893, 4.787, 0.96], [8.752, 1.732, 0.903], [1.728, 10.371, 1.701], [9.134, 7.713, 0.218], [1.474, 8.793, 6.042], [6.239, 7.26, 11.057], [7.491, 11.341, 7.342], [1.469, 1.681, 3.196], [7.985, 0.39, 10.01], [7.331, 0.051, 2.035], [3.303, 1.692, 8.066], [6.117, 9.605, 9.128], [10.764, 9.928, 7.346], [1.6, 6.392, 4.784], [9.792, 0.434, 5.799], [5.835, 1.004, 5.513], [2.439, 0.39, 10.734], [8.551, 3.628, 8.742], [0.793, 1.558, 6.218], [4.894, 10.411, 3.772], [11.134, 5.994, 3.085], [1.171, 9.411, 10.504], [10.342, 10.734, 0.288], [3.01, 0.62, 5.262], [3.411, 8.912, 0.219]], "Ta": [[11.127, 0.397, 7.23], [2.728, 3.443, 8.658], [4.793, 8.773, 7.972], [10.257, 6.619, 10.465], [6.923, 3.432, 7.849], [7.368, 2.14, 2.229], [7.432, 7.964, 0.945], [3.735, 9.578, 1.876], [6.017, 4.879, 2.418], [1.926, 2.317, 4.874], [6.765, 10.041, 3.132], [0.892, 10.854, 0.173], [0.064, 8.184, 7.439], [8.578, 11.354, 0.288]]}}, "run_times": ["melt and quench on the learned potential PET-MAD-S 1.6, 6 runs (98 atoms): 6,275 to 8,030 s each on 4 vCPUs (AMD EPYC).", "r²SCAN+rVV10 relaxation in VASP, 6 runs (98 atoms): 383 to 1,455 s each on 16 vCPUs (AMD EPYC, Intel Xeon).", "r²SCAN response to a field in VASP, 4 runs (98 atoms): 1,919 to 2,686 s each on 16 vCPUs (AMD EPYC, Intel Xeon).", "r²SCAN+rVV10 force constants in VASP, 4 runs (98 atoms): 536 to 1,220 s each on 16 vCPUs (AMD EPYC, Intel Xeon).", "r²SCAN+rVV10 elastic constants in VASP, 6 runs (98 atoms): 798 to 1,574 s each on 16 vCPUs (AMD EPYC, Intel Xeon).", "HSE06 levels in VASP, 4 runs (98 atoms): 212 to 529 s each on 16 vCPUs (AMD EPYC, Intel Xeon).", "r²SCAN optical spectrum in VASP, 4 runs (98 atoms): 709 to 977 s each on 16 vCPUs (AMD EPYC).", "r²SCAN response to a field in VASP (again, by damped steps, as the Born charges had missed their sum rule) (98 atoms): 2,412 s on 16 vCPUs (Intel Xeon)."]}